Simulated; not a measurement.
{"formula": "Ti2Ir2Au", "space_group": "P4/mbm", "property": "plasma frequency and Fermi velocity", "method": {"name": "r²SCAN", "program": "The DFT code and BoltzTraP2 26.3.1", "known_error": "In our tests on 28 metals, its plasma frequencies missed the measured ones by 13% in the median and were mostly too high, most of all in the magnets Fe and FeSn, at 1.7 and 2.6 times the measured."}, "notes": ["BoltzTraP2 interpolated the bands from 5642 irreducible k-points. The sums over the Fermi surface are at 300 K, without spin–orbit coupling. The plasma frequency is Drude's, unscreened. All electrons are taken to have one mean free path λ, which isn't calculated. Correlations that make electrons heavier are left out."], "values": {"plasma_frequency_eV": 4.02, "rms_fermi_velocity_1e5_m_per_s": 4.43, "resistivity_times_mean_free_path_1e-16_ohm_m2": 14.3, "lowest_plasma_frequency_eV": 3.76, "highest_plasma_frequency_eV": 4.14, "resistivity_times_mean_free_path_along_best_axis_1e-16_ohm_m2": 14.3, "resistivity_times_mean_free_path_along_worst_axis_1e-16_ohm_m2": 14.5}, "structure": {"cell": {"a": 7.356, "c": 2.937}, "sites": [["Ti", "4g", 0.1594, 0.6594, 0], ["Ir", "4h", 0.363, 0.863, 0.5], ["Au", "2b", 0, 0, 0.5]], "relaxed_in": "r²SCAN", "starting_structure": "a calculated one from the Alexandria database"}, "ground_state": {"method": "r²SCAN", "program": "dft", "energy_above_hull_meV_per_atom": 66, "magnetic_order": "none"}, "notes_on_the_results": {"notes": ["The plasma frequency is 4.14 eV in the ab plane and 3.76 along c, with a root mean square of 4.02. On their own k-mesh, these sums have 0.50 states per eV and atom at the Fermi level.", "The resistivity times λ is 14.3 × 10⁻¹⁶ Ω m² in the ab plane and 14.5 along c, with a harmonic mean of 14.3."]}, "run_times": {"this_property": ["r²SCAN single point with band energies (10 atoms, 288 k-points, bands at 60 k-points): 31 s on 4 vCPUs (Intel Xeon).", "r²SCAN single point with band energies, 16 runs (10 atoms, 288 k-points): from 8 s (bands at 140 k-points) to 36 s (bands at 941 k-points) on 16 vCPUs, summing to 6.1 min.", "BoltzTraP2, band interpolation and Boltzmann transport, 5 runs (10 atoms, 8 bands): from 5 s (60 irreducible k-points) to 32 s (2,155 irreducible k-points) on 4 vCPUs (Intel Xeon), summing to 63 s.", "BoltzTraP2, band interpolation and Boltzmann transport (10 atoms, 8 bands, 5,642 irreducible k-points): 2.6 min on 32 vCPUs (AMD EPYC).", "Together these used 3.1 vCPU-hours."]}}